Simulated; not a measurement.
{"property": "binding of a point defect to a dislocation", "host": "GaP", "host_structure": "zinc-blende", "dislocation": "perfect 60° dislocation", "burgers_vector": "1/2⟨110⟩, 3.86 Å long", "line": "⟨110⟩", "glide_plane": "{111}", "core": "P core", "form": "glide set, with a 5/7 ring and a single period (rings as seen along the line)", "defect": "In in place of P", "series": ["Substitutes for P, and its vacancy, at the perfect 60° dislocation (P core) in GaP, by defect", "In in place of P at the dislocations of GaP, by dislocation"], "definition": "The defect's energy in the perfect crystal less that at its best place found at the core, each over the same cell without it, so that a positive value means attraction. The defect is defined by the atoms added and removed, and may take any shape. The main value has the Fermi level at the middle of each method's own gap, and on each side the charge that HSE06 makes stable there, among those found. The cores' own bands keep their filling. The guest has left its site and is bonded to P, as when it changes places with a neighbour, both at the core and in the perfect crystal. No start had the guest and that neighbour far apart, which may be lower still.", "cell": "A periodic cell of 576 atoms, 15.4 Å long along the line, has two straight dislocations of opposite sign. Each lies 19 Å from the nearest other, and the cell was strained to cancel its mean stress, except along the line. They were begun undissociated, and the cell is too small for widely split partials. The two cores are chemically unlike, and can carry opposite charges, which shifts each one's electrostatic potential. One dislocation takes the defect.", "method": "Plane-wave PAW DFT in our DFT code, at 0 K, with no vibrations or spin–orbit coupling. Every run has a cutoff of 330 eV (the middle of its fade, and below the program's default for many elements) and Gaussian smearing of 0.01 eV. r²SCAN relaxed the structures, at its own lattice. The values in HSE06 and a dielectric-dependent r²SCAN hybrid (10.7% exact exchange, which is 1/ε∞ in r²SCAN) are single points on those. Each supercell's energy follows our DFT code's search for lower electronic states, magnetic ones included. The reference is a perfect supercell of 576 atoms with the same length along the line. Forces are under 0.02 eV/Å, at the k-point (¼, ¼, ¼). Charged cells have Kumagai and Oba's correction, with r²SCAN's static permittivity (a mean of 11.4), and the two cells are aligned by the potential at the atoms farthest from the cores. A charge counts only where our own test finds its carriers bound to the defect, and not spread through the cell or along a core. A carrier that only a hybrid's own relaxation would trap is missed.", "search": "At the core the learned potential PET-MAD made 57 relaxations, from unlike sites and from random leaps. At each charge of the main search another learned potential relaxed 37 starts. DFT relaxed 33 structures: the lowest of those and some sites picked for their strain or bonding, and at other charges its own lowest and some with a bond opened, and some in which the guest had changed places with a neighbour, on selected bonds only. The perfect crystal was searched likewise, with 19 in DFT, some from such a change of places.", "known_errors": "This kind of calculation missed its small check against measurements. In Si, r²SCAN binds neutral O 44% and neutral B 90% more strongly than measured, and neutral Au 53% more weakly, though measurements average over sites. A weaker check of sites, mostly against images of nitride alloys, passed with 9 of 10: in eight cases in GaN, AlN and diamond (four from one experiment) r²SCAN puts the solute on the observed side of the core, as its size alone would, and in GaN it picks the dislocation that gathers more Al, but not the one that gathers more Mg. Binding energies in other hosts, and the charge levels, are unchecked. In 15 repeats, a cell with 1.8 times the atoms changed r²SCAN's binding by 0.025 eV (3%) on average, and by up to 0.08 eV (20%) for a charged dopant in GaAs. In 5, a longer line changed it by 0.016 eV (1%) on average. In 29 random cases, two searches from different seeds, one twice as wide and neither with exchanges of atoms, gave main values within 0.05 eV in 25. For a vacancy and an interstitial in SiC they differed by 0.6 and 0.7 eV (19 and 66%). In 6 cases the energy at some charge differed by over 0.1 eV, so the other charges and the levels are less sure. On 67 bindings in 14 semiconductors, r²SCAN in VASP differed by 0.024 eV (2%) on average, and at most by 0.18 eV (43%), for Cu in InP. That leaves out five in which VASP ended in another spin state, and those in which it gave no value. In 58 tests of r²SCAN, PBEsol and RPBE on small cells, these settings gave forces within 0.5% of those at 600 eV with the default cores.", "doubts": ["A charged defect's binding here includes the electrostatic potential of a charged line, which depends on the distance to the other core, and in a real crystal on its screening."], "charge": {"at_the_core": 1, "in_the_perfect_crystal": -1}, "binding_energy_eV": {"r²SCAN": 2.2, "HSE06": 2.53, "dielectric-dependent r²SCAN hybrid": 2.38}, "agreement": "All find attraction. They span 0.33 eV, or 14% of their mean size.", "by_charge": {"+3": {"r²SCAN at the core": "not calculated", "r²SCAN in the perfect crystal": "4 Ga at 2.65–2.84 Å, 1.0 μB, and metastable, as freeing carriers to a band gains 0.27 eV"}, "+2": {"r²SCAN at the core": "3 P + 1 Ga at 2.51–2.60 Å, 0.0 μB", "r²SCAN in the perfect crystal": "4 Ga at 2.54–2.88 Å, 0.0 μB, and metastable, as freeing carriers to a band gains 0.14 eV"}, "+1": {"r²SCAN at the core": "3 P + 1 Ga at 2.52–2.57 Å, 1.0 μB", "r²SCAN in the perfect crystal": "4 Ga at 2.64 Å, 3.0 μB", "binding_eV": {"r²SCAN": 3.08, "HSE06": 3.26}}, "0": {"r²SCAN at the core": "1 Ga + 3 P at 2.49–2.57 Å, 0.0 μB", "r²SCAN in the perfect crystal": "3 P + 1 Ga at 2.47–2.80 Å, 0.0 μB", "binding_eV": {"r²SCAN": 2.55, "HSE06": 2.69}}, "−1": {"r²SCAN at the core": "3 P + 1 Ga at 2.55–2.65 Å, 1.0 μB, and metastable, as freeing carriers to a band gains 0.17 eV", "r²SCAN in the perfect crystal": "3 P + 1 Ga at 2.51–2.61 Å, 1.0 μB"}, "−2": {"r²SCAN at the core": "1 Ga + 3 P at 2.56–2.68 Å, 0.0 μB, but not stable while the clean core is neutral, so the core itself may hold these carriers", "r²SCAN in the perfect crystal": "1 Ga + 3 P at 2.48–2.54 Å, 0.0 μB"}}, "charge_levels": {"about": "Transitions between the charges that count, in eV above the perfect crystal's valence edge, so with no shallow, hydrogen-like ones. HSE06 has only the charges that r²SCAN makes stable, or nearly so, in or near its gap, at the core or in the crystal. The core's are given only within the window in which the clean core stays neutral, as judged by the clean array's bands and by opening or forming a bond to trap two carriers, with like trials of one. Here it's narrowed by a deeper trap, which separate runs found by relaxing a guest's charged form without the guest.", "r²SCAN": {"crystal's_gap": 1.85, "in_the_perfect_crystal": {"+1/0": 0.39, "0/−1": 0.57, "−1/−2": 1.13}, "window": [0.46, 1.11], "at_the_core": {"+2/+1": 0.53, "+1/0": 0.92}, "binding_eV_with_the_Fermi_level_at_the_window's_ends": [3.09, 2.01]}, "HSE06": {"crystal's_gap": 2.23, "in_the_perfect_crystal": {"+2/+1": 0.09, "+1/0": 0.65, "0/−1": 0.85, "−1/−2": 1.41}, "window": [0.76, 1.51], "at_the_core": {"+2/+1": 0.87, "+1/0": 1.22}, "binding_eV_with_the_Fermi_level_at_the_window's_ends": [3.27, 1.93]}}, "by_place": {"about": "r²SCAN's binding at each unlike place that it relaxed, with the charge 0 there and in the perfect crystal. In the crystal the guest has changed places with a neighbour, so a place where it has kept its site is omitted, unless that is the best. Where the guest has left its site, x and y are its own, and the volume is that site's.", "columns": ["x from the core's middle (Å)", "y", "the clean site's volume (% over the crystal's)", "nearest atoms", "binding (eV)"], "rows": [[2.8, 0.8, 6.5, "1 Ga + 3 P at 2.49–2.57 Å", 2.55], [1.4, -2.3, 6.5, "3 P + 1 Ga at 2.51–2.64 Å", 2.41], [1.1, 3.6, 9.1, "3 P + 1 Ga at 2.53–2.63 Å", 1.15]]}, "structures_in_r²SCAN": {"about": "Of the main states. Atoms are given in Å from the guest, with z along the line, and at the core y normal to {111}. The crystal's nearest neighbours are 2.36 Å apart. A Löwdin charge depends on its basis, and suits only a comparison of the two places.", "clean_core": {"period_ang": 3.86, "in_7.71_ang_of_line": {"rings_of_3_4_5_or_7_atoms": {"5": 2, "7": 6}, "atoms_without_their_four_usual_neighbours": {"P bonded to 2 Ga and 1 P": 2, "P bonded to 3 Ga and 1 P": 2}}, "shortest_and_longest_bonds_ang": {"Ga–P": [2.29, 2.52], "P–P": [2.21, 2.21]}, "least_and_greatest_bond_angle_deg": [85, 137]}, "at_the_core": {"ang_from_the_core's_middle": 2.9, "side": "away from the extra half-plane (stretched)", "clean_site's_Voronoi_volume_percent_over_the_crystal's": 6.5, "clean_site's_neighbours": {"Ga": 2, "P": 1}, "electron's_potential_energy_at_the_clean_site_over_the_far_atoms'_eV": 0.43, "nearest_atoms": "3 P + 1 Ga at 2.52–2.57 Å", "ang_off_its_site": 2.35, "host_atoms_that_moved_over_0.3_bonds": 1, "Lowdin_charge_e": 0.27, "moment_added_to_the_cell_muB": 1.0, "guest's_Hirshfeld_moment_muB": 0.09, "charge_correction_eV": 0.07, "shape": "The guest has left its site and is bonded to P, as when it changes places with a neighbour. The clean site is the one that it has left.", "atoms": ["In 0.00 0.00 0.00", "P 1.24 -0.82 -2.03", "P 1.24 -0.83 2.04", "Ga -2.15 -1.06 -0.87", "P -0.58 2.48 -0.29", "Ga -1.52 -3.20 0.55", "Ga 1.70 3.26 -0.22", "Ga -0.07 0.00 3.77", "Ga 1.67 -3.12 -1.58", "Ga 3.36 0.10 -1.94", "Ga 3.36 0.11 1.96", "Ga -1.83 3.12 1.61", "Ga -0.03 -0.01 -3.96", "P -2.01 -1.09 -3.31", "P 2.90 2.46 1.75", "Ga 1.65 -3.14 2.33"]}, "in_the_perfect_crystal": {"nearest_atoms": "3 P + 1 Ga at 2.51–2.61 Å", "ang_off_its_site": 2.36, "host_atoms_that_moved_over_0.3_bonds": 1, "Lowdin_charge_e": 0.33, "moment_added_to_the_cell_muB": 1.0, "guest's_Hirshfeld_moment_muB": 0.23, "charge_correction_eV": 0.07, "shape": "The guest has left its site and is bonded to P, as when it changes places with a neighbour.", "atoms": ["In 0.00 0.00 0.00", "P 1.19 -0.83 2.04", "P 1.18 -0.82 -2.06", "P -2.38 -0.82 -0.01", "Ga -0.01 2.61 -0.02", "Ga -1.16 3.10 1.96", "Ga 2.29 3.10 -0.02", "Ga -1.15 3.13 -1.99", "Ga 1.13 -3.17 1.94", "Ga 0.00 0.01 3.89", "Ga -2.26 -3.16 -0.01", "Ga 1.13 -3.16 -1.96", "Ga 3.38 0.01 1.94", "Ga -3.39 0.01 1.94", "Ga 0.00 0.02 -3.91", "Ga 3.38 0.01 -1.97", "Ga -3.39 0.02 -1.97"]}}, "run_times": ["r²SCAN relaxation of the host alone in the dipole's cell, with a search for lower electronic states, in our DFT code (576 atoms): 45 s on one H100.", "a search of a defect's sites and shapes, with the learned potential PET-MAD, 2 runs (576 atoms): 190 to 445 s each on 16 vCPUs (AMD EPYC 9755, Intel Xeon).", "r²SCAN relaxation of the defect in the dipole's cell, with a search for lower electronic states, in our DFT code, 33 runs (576 atoms): 46 to 159 s each on one H100.", "relaxations with a learned potential, and not DFT, 11 runs (576 atoms): 3 to 14 s each on one shared H100.", "r²SCAN relaxation of the host after the guest has left, in the dipole's cell, with a search for lower electronic states, in our DFT code, 10 runs (576 atoms): 45 to 64 s each on one H100.", "HSE06 single point of the defect in the dipole's cell, with a search for lower electronic states, in our DFT code, 4 runs (576 atoms): 87 to 98 s each on one H100.", "HSE06 single point of the host alone in the dipole's cell, with a search for lower electronic states, in our DFT code (576 atoms): 85 s on one H100.", "r²SCAN relaxation of carriers that the clean core traps, in the dipole's cell, with a search for lower electronic states, in our DFT code, 8 runs (576 atoms): 46 to 149 s each on one H100.", "HSE06 single point of carriers that the clean core traps, in the dipole's cell, with a search for lower electronic states, in our DFT code, 2 runs (576 atoms): 87 to 97 s each on one H100.", "dielectric-dependent r²SCAN hybrid single point of the defect in the dipole's cell, with a search for lower electronic states, in our DFT code (576 atoms): 121 s on one H100.", "dielectric-dependent r²SCAN hybrid single point of the host alone in the dipole's cell, with a search for lower electronic states, in our DFT code (576 atoms): 116 s on one H100.", "r²SCAN relaxation of the host alone in the perfect supercell, with a search for lower electronic states, in our DFT code (576 atoms): 35 s on one H200.", "r²SCAN relaxation of the defect in the perfect supercell, with a search for lower electronic states, in our DFT code, 19 runs (576 atoms): 42 to 548 s each on one H100.", "HSE06 single point of the defect in the perfect supercell, with a search for lower electronic states, in our DFT code, 6 runs (576 atoms): 90 to 145 s each on one H100.", "HSE06 single point of the host alone in the perfect supercell, with a search for lower electronic states, in our DFT code (576 atoms): 79 s on one H200.", "dielectric-dependent r²SCAN hybrid single point of the defect in the perfect supercell, with a search for lower electronic states, in our DFT code (576 atoms): 119 s on one H100.", "dielectric-dependent r²SCAN hybrid single point of the host alone in the perfect supercell, with a search for lower electronic states, in our DFT code (576 atoms): 112 s on one H200."]}